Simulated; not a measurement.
{"material": "amorphous Sr₀.₇Nb₀.₃O₁.₄₅ on GaN", "family": "amorphous insulators on GaN and silicon carbide", "design": {"channel": "GaN", "host": "Sr", "guest": "Nb", "share": 0.3, "nitrogen": 0}, "what": "one periodic stack of amorphous Sr₀.₇Nb₀.₃O₁.₄₅ and GaN(0001), with two interfaces", "formula": "Ga120Nb12Sr28H18N120O67", "method": "Quenched from the melt with the learned potential PET-MAD, and partly relaxed in r²SCAN with the channel's inner planes held. The barriers use this stack's line-up, HSE06 edges for the channel, and dielectric-dependent PBE0 edges for the vibrating glass. The channel is two mirrored halves, whose backs are capped with hydrogen and face each other across a gap.", "check_against_measurements": {"summary": "Barriers for holes were compared with 18 photoemission values from three groups, mostly of simple oxides on GaN. A change of insulator within one group's values was 0.63 eV off, against 1.03 eV for predicting no change, but among the metal oxides alone it was hardly better than predicting no change. Barriers for electrons failed the same check (1.6 eV off, no better than no change), and oxynitrides, the interface's own dipole and the other properties are unchecked.", "properties": {"barrier for holes": {"bar": "missed, with an error in a change of 0.63 eV, where 0.5 was allowed and predicting no change gives 1.03", "least_change_taken_as_resolved": "0.65 eV"}}, "failed": {"barrier for electrons": "an error in a change of 1.63 eV, against a bar of 0.50 and 1.60 for predicting no change"}}, "known_limit": "Against 12 measured cases on GaN and SiC, ten of this method's conduction edges were within about 0.8 eV, as often high as low. MgO's was about 3 eV too low, and that of an oxide of Al and Ti 1.5 eV too high. So a change in the barrier for electrons between insulators was no better than predicting none.", "caveats": ["By our own rule, a cell is partly crystallised if its cations' strongest Bragg peak is over half a perfect crystal's. Glassy ones have 0.15 to 0.4 of it, and some lie between.", "The hybrid's gaps of these glasses can miss those of real films by about 2 eV either way. Silica's is 9.9 eV against a measured 8.9 (Afanas'ev and Stesmans, 2000), and MgO's barriers on GaN are 2.3 eV for holes and 0.1 for electrons, against a measured 1.2 and 2.8 (Supardan and colleagues, 2019)."], "quench_ps": 13.8, "partly_crystallised": false, "strongest_bragg_peak_of_the_cations": 0.246, "barriers_ev": {"electrons": 1.018, "holes": 1.297}, "r2scan_gap_at_one_k_point_ev": 2.045, "largest_force_left_ev_angstrom": 0.191, "structure_from_learned_potential": {"lattice_angstrom": [[9.567, 5.524, 0.0], [-9.567, 5.524, 0.0], [0.0, 0.0, 49.256]], "sites_fractional": [["Ga", 0.9957, 0.5078, 0.5712], ["Ga", 0.1726, 0.8562, 0.5673], ["Ga", 0.0069, 0.0038, 0.5605], ["Ga", 0.1739, 0.3335, 0.5724], ["Ga", 0.3271, 0.6686, 0.5722], ["Ga", 0.3181, 0.1447, 0.5682], ["Ga", 0.5052, 0.5049, 0.5729], ["Ga", 0.6692, 0.8327, 0.5715], ["Ga", 0.5062, 0.9984, 0.57], ["Ga", 0.6558, 0.3254, 0.5703], ["Ga", 0.8409, 0.6779, 0.5716], ["Ga", 0.8397, 0.172, 0.5693], ["N", 0.1627, 0.6766, 0.5576], ["N", 0.3477, 0.0012, 0.5538], ["N", 0.17, 0.172, 0.5544], ["N", 0.3358, 0.5038, 0.5587], ["N", 0.5016, 0.8301, 0.5575], ["N", 0.4879, 0.3253, 0.5584], ["N", 0.6709, 0.6687, 0.5574], ["N", 0.837, 0.0038, 0.5567], ["N", 0.6717, 0.1677, 0.5566], ["N", 0.8237, 0.4993, 0.5581], ["N", 0.0002, 0.8349, 0.5537], ["N", 0.007, 0.3412, 0.5585], ["Ga", 0.1666, 0.6675, 0.5177], ["Ga", 0.3358, 0.0002, 0.5154], ["Ga", 0.1694, 0.1703, 0.5152], ["Ga", 0.3344, 0.5011, 0.5185], ["Ga", 0.4995, 0.8322, 0.5179], ["Ga", 0.4987, 0.3332, 0.518], ["Ga", 0.6671, 0.6665, 0.5179], ["Ga", 0.8309, 0.9999, 0.5163], ["Ga", 0.6667, 0.1669, 0.5171], ["Ga", 0.8319, 0.4999, 0.518], ["Ga", 0.9993, 0.8306, 0.5149], ["Ga", 0.0019, 0.3352, 0.518], ["N", 0.0, 0.5, 0.5039], ["N", 0.1667, 0.8333, 0.5039], ["N", 0.0, 0.0, 0.5039], ["N", 0.1667, 0.3333, 0.5039], ["N", 0.3333, 0.6667, 0.5039], ["N", 0.3333, 0.1667, 0.5039], ["N", 0.5, 0.5, 0.5039], ["N", 0.6667, 0.8333, 0.5039], ["N", 0.5, 0.0, 0.5039], ["N", 0.6667, 0.3333, 0.5039], ["N", 0.8333, 0.6667, 0.5039], ["N", 0.8333, 0.1667, 0.5039], ["Ga", 0.0, 0.5, 0.4642], ["Ga", 0.1667, 0.8333, 0.4642], ["Ga", 0.0, 0.0, 0.4642], ["Ga", 0.1667, 0.3333, 0.4642], ["Ga", 0.3333, 0.6667, 0.4642], ["Ga", 0.3333, 0.1667, 0.4642], ["Ga", 0.5, 0.5, 0.4642], ["Ga", 0.6667, 0.8333, 0.4642], ["Ga", 0.5, 0.0, 0.4642], ["Ga", 0.6667, 0.3333, 0.4642], ["Ga", 0.8333, 0.6667, 0.4642], ["Ga", 0.8333, 0.1667, 0.4642], ["N", 0.1667, 0.6667, 0.4512], ["N", 0.3333, 1.0, 0.4512], ["N", 0.1667, 0.1667, 0.4512], ["N", 0.3333, 0.5, 0.4512], ["N", 0.5, 0.8333, 0.4512], ["N", 0.5, 0.3333, 0.4512], ["N", 0.6667, 0.6667, 0.4512], ["N", 0.8333, 1.0, 0.4512], ["N", 0.6667, 0.1667, 0.4512], ["N", 0.8333, 0.5, 0.4512], ["N", 0.0, 0.8333, 0.4512], ["N", 1.0, 0.3333, 0.4512], ["Ga", 0.1667, 0.6667, 0.4114], ["Ga", 0.3333, 1.0, 0.4114], ["Ga", 0.1667, 0.1667, 0.4114], ["Ga", 0.3333, 0.5, 0.4114], ["Ga", 0.5, 0.8333, 0.4114], ["Ga", 0.5, 0.3333, 0.4114], ["Ga", 0.6667, 0.6667, 0.4114], ["Ga", 0.8333, 1.0, 0.4114], ["Ga", 0.6667, 0.1667, 0.4114], ["Ga", 0.8333, 0.5, 0.4114], ["Ga", 0.0, 0.8333, 0.4114], ["Ga", 1.0, 0.3333, 0.4114], ["N", 0.0, 0.5, 0.3984], ["N", 0.1667, 0.8333, 0.3984], ["N", 0.0, 0.0, 0.3984], ["N", 0.1667, 0.3333, 0.3984], ["N", 0.3333, 0.6667, 0.3984], ["N", 0.3333, 0.1667, 0.3984], ["N", 0.5, 0.5, 0.3984], ["N", 0.6667, 0.8333, 0.3984], ["N", 0.5, 0.0, 0.3984], ["N", 0.6667, 0.3333, 0.3984], ["N", 0.8333, 0.6667, 0.3984], ["N", 0.8333, 0.1667, 0.3984], ["Ga", 0.0, 0.5, 0.3587], ["Ga", 0.1667, 0.8333, 0.3587], ["Ga", 0.0, 0.0, 0.3587], ["Ga", 0.1667, 0.3333, 0.3587], ["Ga", 0.3333, 0.6667, 0.3587], ["Ga", 0.3333, 0.1667, 0.3587], ["Ga", 0.5, 0.5, 0.3587], ["Ga", 0.6667, 0.8333, 0.3587], ["Ga", 0.5, 0.0, 0.3587], ["Ga", 0.6667, 0.3333, 0.3587], ["Ga", 0.8333, 0.6667, 0.3587], ["Ga", 0.8333, 0.1667, 0.3587], ["N", 0.1667, 0.6667, 0.3457], ["N", 0.3333, 1.0, 0.3457], ["N", 0.1667, 0.1667, 0.3457], ["N", 0.3333, 0.5, 0.3457], ["N", 0.5, 0.8333, 0.3457], ["N", 0.5, 0.3333, 0.3457], ["N", 0.6667, 0.6667, 0.3457], ["N", 0.8333, 1.0, 0.3457], ["N", 0.6667, 0.1667, 0.3457], ["N", 0.8333, 0.5, 0.3457], ["N", 0.0, 0.8333, 0.3457], ["N", 1.0, 0.3333, 0.3457], ["H", 0.3333, 1.0, 0.325], ["H", 0.1667, 0.1667, 0.325], ["H", 0.3333, 0.5, 0.325], ["H", 0.5, 0.8333, 0.325], ["H", 0.6667, 0.6667, 0.325], ["H", 0.6667, 0.1667, 0.325], ["H", 0.8333, 0.5, 0.325], ["H", 0.0, 0.8333, 0.325], ["H", 1.0, 0.3333, 0.325], ["Ga", 0.9989, 0.5011, 0.9961], ["Ga", 0.1727, 0.83, 0.0002], ["Ga", 0.9854, 0.9762, 0.0012], ["Ga", 0.1643, 0.3301, 0.9946], ["Ga", 0.3412, 0.6687, 0.9971], ["Ga", 0.3233, 0.1599, 0.9972], ["Ga", 0.4947, 0.4955, 0.0079], ["Ga", 0.6682, 0.8337, 0.009], ["Ga", 0.5106, 0.0125, 0.9974], ["Ga", 0.6671, 0.3453, 0.9967], ["Ga", 0.8423, 0.6869, 0.0011], ["Ga", 0.8387, 0.1632, 0.9975], ["N", 0.1718, 0.6608, 0.0119], ["N", 0.34, 0.0032, 0.0119], ["N", 0.1544, 0.1578, 0.0106], ["N", 0.3284, 0.4961, 0.0126], ["N", 0.5028, 0.8395, 0.0129], ["N", 0.4939, 0.3277, 0.0128], ["N", 0.6641, 0.6631, 0.0143], ["N", 0.834, 0.9995, 0.0151], ["N", 0.6764, 0.1791, 0.0111], ["N", 0.8347, 0.5109, 0.0112], ["N", 0.0117, 0.8325, 0.0164], ["N", 0.0015, 0.3339, 0.0108], ["Ga", 0.1662, 0.665, 0.0515], ["Ga", 0.3341, 0.0005, 0.0516], ["Ga", 0.1655, 0.1664, 0.0511], ["Ga", 0.329, 0.4992, 0.0527], ["Ga", 0.4968, 0.8343, 0.053], ["Ga", 0.4995, 0.3293, 0.0529], ["Ga", 0.6679, 0.6656, 0.0549], ["Ga", 0.8363, 0.0036, 0.0542], ["Ga", 0.6686, 0.1686, 0.0511], ["Ga", 0.8344, 0.5008, 0.0513], ["Ga", 0.0023, 0.8337, 0.0544], ["Ga", 0.0007, 0.3341, 0.0508], ["N", 0.0, 0.5, 0.0657], ["N", 0.1667, 0.8333, 0.0657], ["N", 0.0, 0.0, 0.0657], ["N", 0.1667, 0.3333, 0.0657], ["N", 0.3333, 0.6667, 0.0657], ["N", 0.3333, 0.1667, 0.0657], ["N", 0.5, 0.5, 0.0657], ["N", 0.6667, 0.8333, 0.0657], ["N", 0.5, 0.0, 0.0657], ["N", 0.6667, 0.3333, 0.0657], ["N", 0.8333, 0.6667, 0.0657], ["N", 0.8333, 0.1667, 0.0657], ["Ga", 0.0, 0.5, 0.1055], ["Ga", 0.1667, 0.8333, 0.1055], ["Ga", 0.0, 0.0, 0.1055], ["Ga", 0.1667, 0.3333, 0.1055], ["Ga", 0.3333, 0.6667, 0.1055], ["Ga", 0.3333, 0.1667, 0.1055], ["Ga", 0.5, 0.5, 0.1055], ["Ga", 0.6667, 0.8333, 0.1055], ["Ga", 0.5, 0.0, 0.1055], ["Ga", 0.6667, 0.3333, 0.1055], ["Ga", 0.8333, 0.6667, 0.1055], ["Ga", 0.8333, 0.1667, 0.1055], ["N", 0.1667, 0.6667, 0.1185], ["N", 0.3333, 1.0, 0.1185], ["N", 0.1667, 0.1667, 0.1185], ["N", 0.3333, 0.5, 0.1185], ["N", 0.5, 0.8333, 0.1185], ["N", 0.5, 0.3333, 0.1185], ["N", 0.6667, 0.6667, 0.1185], ["N", 0.8333, 1.0, 0.1185], ["N", 0.6667, 0.1667, 0.1185], ["N", 0.8333, 0.5, 0.1185], ["N", 0.0, 0.8333, 0.1185], ["N", 1.0, 0.3333, 0.1185], ["Ga", 0.1667, 0.6667, 0.1582], ["Ga", 0.3333, 1.0, 0.1582], ["Ga", 0.1667, 0.1667, 0.1582], ["Ga", 0.3333, 0.5, 0.1582], ["Ga", 0.5, 0.8333, 0.1582], ["Ga", 0.5, 0.3333, 0.1582], ["Ga", 0.6667, 0.6667, 0.1582], ["Ga", 0.8333, 1.0, 0.1582], ["Ga", 0.6667, 0.1667, 0.1582], ["Ga", 0.8333, 0.5, 0.1582], ["Ga", 0.0, 0.8333, 0.1582], ["Ga", 1.0, 0.3333, 0.1582], ["N", 0.0, 0.5, 0.1712], ["N", 0.1667, 0.8333, 0.1712], ["N", 0.0, 0.0, 0.1712], ["N", 0.1667, 0.3333, 0.1712], ["N", 0.3333, 0.6667, 0.1712], ["N", 0.3333, 0.1667, 0.1712], ["N", 0.5, 0.5, 0.1712], ["N", 0.6667, 0.8333, 0.1712], ["N", 0.5, 0.0, 0.1712], ["N", 0.6667, 0.3333, 0.1712], ["N", 0.8333, 0.6667, 0.1712], ["N", 0.8333, 0.1667, 0.1712], ["Ga", 0.0, 0.5, 0.2109], ["Ga", 0.1667, 0.8333, 0.2109], ["Ga", 0.0, 0.0, 0.2109], ["Ga", 0.1667, 0.3333, 0.2109], ["Ga", 0.3333, 0.6667, 0.2109], ["Ga", 0.3333, 0.1667, 0.2109], ["Ga", 0.5, 0.5, 0.2109], ["Ga", 0.6667, 0.8333, 0.2109], ["Ga", 0.5, 0.0, 0.2109], ["Ga", 0.6667, 0.3333, 0.2109], ["Ga", 0.8333, 0.6667, 0.2109], ["Ga", 0.8333, 0.1667, 0.2109], ["N", 0.1667, 0.6667, 0.2239], ["N", 0.3333, 1.0, 0.2239], ["N", 0.1667, 0.1667, 0.2239], ["N", 0.3333, 0.5, 0.2239], ["N", 0.5, 0.8333, 0.2239], ["N", 0.5, 0.3333, 0.2239], ["N", 0.6667, 0.6667, 0.2239], ["N", 0.8333, 1.0, 0.2239], ["N", 0.6667, 0.1667, 0.2239], ["N", 0.8333, 0.5, 0.2239], ["N", 0.0, 0.8333, 0.2239], ["N", 1.0, 0.3333, 0.2239], ["H", 0.3333, 1.0, 0.2446], ["H", 0.1667, 0.1667, 0.2446], ["H", 0.3333, 0.5, 0.2446], ["H", 0.5, 0.8333, 0.2446], ["H", 0.6667, 0.6667, 0.2446], ["H", 0.6667, 0.1667, 0.2446], ["H", 0.8333, 0.5, 0.2446], ["H", 0.0, 0.8333, 0.2446], ["H", 1.0, 0.3333, 0.2446], ["O", 0.1549, 0.8168, 0.9642], ["Sr", 0.9215, 0.9492, 0.6245], ["O", 0.5165, 0.2532, 0.841], ["O", 0.5429, 0.0189, 0.8457], ["O", 0.2668, 0.3879, 0.693], ["O", 0.9437, 0.464, 0.8505], ["O", 0.9603, 0.3346, 0.9008], ["Sr", 0.3175, 0.1926, 0.7036], ["Nb", 0.0608, 0.2663, 0.8088], ["O", 0.5381, 0.5044, 0.6092], ["Sr", 0.969, 0.4284, 0.7526], ["Sr", 0.3948, 0.7465, 0.8619], ["Sr", 0.3378, 0.3285, 0.8557], ["O", 0.3091, 0.1639, 0.9605], ["O", 0.6567, 0.2076, 0.8899], ["O", 0.029, 0.2139, 0.8595], ["O", 0.5138, 0.7614, 0.6855], ["O", 0.7495, 0.4542, 0.7636], ["O", 0.1902, 0.7419, 0.8449], ["O", 0.1744, 0.2889, 0.6084], ["O", 0.067, 0.3083, 0.7729], ["Nb", 0.5541, 0.0869, 0.7459], ["O", 0.4015, 0.0398, 0.7227], ["Sr", 0.643, 0.9512, 0.802], ["O", 0.2411, 0.4969, 0.8817], ["O", 0.8064, 0.9313, 0.9071], ["O", 0.8013, 0.5904, 0.8254], ["Sr", 0.7724, 0.0871, 0.8702], ["Sr", 0.3897, 0.2899, 0.6281], ["O", 0.6611, 0.6348, 0.741], ["Sr", 0.7544, 0.5147, 0.6291], ["O", 0.4353, 0.2495, 0.894], ["Sr", 0.6185, 0.873, 0.9457], ["O", 0.1828, 0.3392, 0.9576], ["O", 0.5117, 0.7149, 0.8202], ["O", 0.837, 0.1672, 0.6082], ["O", 0.9772, 0.7602, 0.8628], ["Sr", 0.3318, 0.9871, 0.9382], ["Sr", 0.7165, 0.9716, 0.6984], ["Nb", 0.6824, 0.1592, 0.6273], ["Nb", 0.1534, 0.851, 0.8824], ["O", 0.2989, 0.6752, 0.6083], ["O", 0.5217, 0.0039, 0.6075], ["O", 0.8946, 0.9178, 0.6755], ["O", 0.9052, 0.736, 0.6069], ["O", 0.0702, 0.8369, 0.8079], ["O", 0.996, 0.5662, 0.7947], ["Sr", 0.7362, 0.3369, 0.8117], ["Sr", 0.3191, 0.0431, 0.8122], ["O", 0.9937, 0.8268, 0.7254], ["O", 0.8183, 0.6148, 0.6802], ["Sr", 0.9895, 0.9619, 0.8395], ["O", 0.8456, 0.1158, 0.9618], ["O", 0.6361, 0.0434, 0.6579], ["O", 0.2494, 0.0294, 0.8577], ["Sr", 0.4586, 0.3724, 0.9376], ["Sr", 0.7769, 0.2715, 0.939], ["Nb", 0.1537, 0.4703, 0.696], ["Sr", 0.7239, 0.3556, 0.6912], ["O", 0.1776, 0.5848, 0.6661], ["O", 0.5435, 0.1173, 0.7832], ["O", 0.7391, 0.6289, 0.9083], ["O", 0.8699, 0.8306, 0.9733], ["Sr", 0.7388, 0.4746, 0.8728], ["O", 0.7813, 0.8164, 0.8019], ["O", 0.5022, 0.3336, 0.6727], ["Sr", 0.138, 0.7416, 0.6273], ["O", 0.9767, 0.5182, 0.6077], ["O", 0.5396, 0.025, 0.9607], ["O", 0.7401, 0.8449, 0.8541], ["O", 0.7002, 0.8523, 0.6076], ["O", 0.1867, 0.588, 0.7254], ["Sr", 0.9064, 0.7392, 0.7711], ["O", 0.1044, 0.9347, 0.9098], ["O", 0.6168, 0.2799, 0.6077], ["O", 0.6508, 0.3774, 0.9608], ["Nb", 0.594, 0.4756, 0.761], ["O", 0.9679, 0.342, 0.699], ["Sr", 0.3302, 0.8086, 0.7019], ["Nb", 0.481, 0.126, 0.872], ["O", 0.8591, 0.1708, 0.8145], ["O", 0.1604, 0.1687, 0.8129], ["Nb", 0.0161, 0.6646, 0.827], ["O", 0.131, 0.6995, 0.9034], ["Nb", 0.0605, 0.3966, 0.8685], ["Sr", 0.0457, 0.3839, 0.6313], ["O", 0.5731, 0.9321, 0.7442], ["O", 0.1988, 0.9993, 0.5958], ["Nb", 0.6987, 0.7546, 0.8901], ["O", 0.3712, 0.9422, 0.8902], ["O", 0.5317, 0.7314, 0.902], ["O", 0.1619, 0.4302, 0.828], ["O", 0.5892, 0.5768, 0.8597], ["Nb", 0.9578, 0.7989, 0.6892], ["Sr", 0.5301, 0.557, 0.696], ["Sr", 0.0358, 0.1008, 0.9373], ["O", 0.4653, 0.3402, 0.7383], ["Nb", 0.6475, 0.666, 0.8238], ["O", 0.3959, 0.6786, 0.9621], ["Sr", 0.1872, 0.5403, 0.9335], ["Sr", 0.9544, 0.6956, 0.9385], ["O", 0.7934, 0.3241, 0.648], ["Sr", 0.5056, 0.791, 0.6348], ["O", 0.129, 0.8497, 0.6724], ["O", 0.5515, 0.5029, 0.7972], ["O", 0.9753, 0.4904, 0.9592], ["O", 0.7181, 0.2175, 0.7298]]}, "structure_after_r2scan": {"lattice_angstrom": [[9.567, 5.524, 0.0], [-9.567, 5.524, 0.0], [0.0, 0.0, 49.256]], "sites_fractional": [["Ga", 0.9942, 0.505, 0.571], ["Ga", 0.1712, 0.8547, 0.5677], ["Ga", 0.0058, 0.003, 0.5606], ["Ga", 0.1723, 0.3306, 0.5721], ["Ga", 0.3255, 0.6661, 0.5724], ["Ga", 0.3174, 0.1437, 0.5681], ["Ga", 0.5036, 0.5025, 0.573], ["Ga", 0.6693, 0.8312, 0.5716], ["Ga", 0.5041, 0.9957, 0.5698], ["Ga", 0.6536, 0.3219, 0.5702], ["Ga", 0.8405, 0.6754, 0.5713], ["Ga", 0.8377, 0.1696, 0.5692], ["N", 0.1617, 0.6754, 0.5578], ["N", 0.3457, 0.9992, 0.554], ["N", 0.1695, 0.1701, 0.5542], ["N", 0.3345, 0.5018, 0.5587], ["N", 0.5006, 0.8279, 0.5577], ["N", 0.4872, 0.3239, 0.5583], ["N", 0.67, 0.6665, 0.5575], ["N", 0.8358, 0.0022, 0.5566], ["N", 0.6698, 0.1651, 0.5566], ["N", 0.8222, 0.4966, 0.558], ["N", 0.9997, 0.8341, 0.5538], ["N", 0.0055, 0.3387, 0.5584], ["Ga", 0.1665, 0.6677, 0.5178], ["Ga", 0.3356, 1.0, 0.5155], ["Ga", 0.1693, 0.1701, 0.5152], ["Ga", 0.3342, 0.5008, 0.5186], ["Ga", 0.4994, 0.8319, 0.5179], ["Ga", 0.4984, 0.3331, 0.518], ["Ga", 0.6669, 0.6662, 0.518], ["Ga", 0.8307, 0.9998, 0.5163], ["Ga", 0.6664, 0.1665, 0.5171], ["Ga", 0.8315, 0.4995, 0.5179], ["Ga", 0.9993, 0.8306, 0.515], ["Ga", 0.0018, 0.3349, 0.518], ["N", 0.0, 0.5, 0.5039], ["N", 0.1667, 0.8333, 0.5039], ["N", 0.0, 0.0, 0.5039], ["N", 0.1667, 0.3333, 0.5039], ["N", 0.3333, 0.6667, 0.5039], ["N", 0.3333, 0.1667, 0.5039], ["N", 0.5, 0.5, 0.5039], ["N", 0.6667, 0.8333, 0.5039], ["N", 0.5, 0.0, 0.5039], ["N", 0.6667, 0.3333, 0.5039], ["N", 0.8333, 0.6667, 0.5039], ["N", 0.8333, 0.1667, 0.5039], ["Ga", 0.0, 0.5, 0.4642], ["Ga", 0.1667, 0.8333, 0.4642], ["Ga", 0.0, 0.0, 0.4642], ["Ga", 0.1667, 0.3333, 0.4642], ["Ga", 0.3333, 0.6667, 0.4642], ["Ga", 0.3333, 0.1667, 0.4642], ["Ga", 0.5, 0.5, 0.4642], ["Ga", 0.6667, 0.8333, 0.4642], ["Ga", 0.5, 0.0, 0.4642], ["Ga", 0.6667, 0.3333, 0.4642], ["Ga", 0.8333, 0.6667, 0.4642], ["Ga", 0.8333, 0.1667, 0.4642], ["N", 0.1667, 0.6667, 0.4512], ["N", 0.3333, 1.0, 0.4512], ["N", 0.1667, 0.1667, 0.4512], ["N", 0.3333, 0.5, 0.4512], ["N", 0.5, 0.8333, 0.4512], ["N", 0.5, 0.3333, 0.4512], ["N", 0.6667, 0.6667, 0.4512], ["N", 0.8333, 1.0, 0.4512], ["N", 0.6667, 0.1667, 0.4512], ["N", 0.8333, 0.5, 0.4512], ["N", 0.0, 0.8333, 0.4512], ["N", 1.0, 0.3333, 0.4512], ["Ga", 0.1667, 0.6667, 0.4114], ["Ga", 0.3333, 1.0, 0.4114], ["Ga", 0.1667, 0.1667, 0.4114], ["Ga", 0.3333, 0.5, 0.4114], ["Ga", 0.5, 0.8333, 0.4114], ["Ga", 0.5, 0.3333, 0.4114], ["Ga", 0.6667, 0.6667, 0.4114], ["Ga", 0.8333, 1.0, 0.4114], ["Ga", 0.6667, 0.1667, 0.4114], ["Ga", 0.8333, 0.5, 0.4114], ["Ga", 0.0, 0.8333, 0.4114], ["Ga", 1.0, 0.3333, 0.4114], ["N", 0.0, 0.5, 0.3984], ["N", 0.1667, 0.8333, 0.3984], ["N", 0.0, 0.0, 0.3984], ["N", 0.1667, 0.3333, 0.3984], ["N", 0.3333, 0.6667, 0.3984], ["N", 0.3333, 0.1667, 0.3984], ["N", 0.5, 0.5, 0.3984], ["N", 0.6667, 0.8333, 0.3984], ["N", 0.5, 0.0, 0.3984], ["N", 0.6667, 0.3333, 0.3984], ["N", 0.8333, 0.6667, 0.3984], ["N", 0.8333, 0.1667, 0.3984], ["Ga", 0.0, 0.5, 0.3587], ["Ga", 0.1667, 0.8333, 0.3587], ["Ga", 0.0, 0.0, 0.3587], ["Ga", 0.1667, 0.3333, 0.3587], ["Ga", 0.3333, 0.6667, 0.3587], ["Ga", 0.3333, 0.1667, 0.3587], ["Ga", 0.5, 0.5, 0.3587], ["Ga", 0.6667, 0.8333, 0.3587], ["Ga", 0.5, 0.0, 0.3587], ["Ga", 0.6667, 0.3333, 0.3587], ["Ga", 0.8333, 0.6667, 0.3587], ["Ga", 0.8333, 0.1667, 0.3587], ["N", 0.1667, 0.6667, 0.3457], ["N", 0.3333, 1.0, 0.3457], ["N", 0.1667, 0.1667, 0.3457], ["N", 0.3333, 0.5, 0.3457], ["N", 0.5, 0.8333, 0.3457], ["N", 0.5, 0.3333, 0.3457], ["N", 0.6667, 0.6667, 0.3457], ["N", 0.8333, 1.0, 0.3457], ["N", 0.6667, 0.1667, 0.3457], ["N", 0.8333, 0.5, 0.3457], ["N", 0.0, 0.8333, 0.3457], ["N", 1.0, 0.3333, 0.3457], ["H", 0.3333, 1.0, 0.325], ["H", 0.1667, 0.1667, 0.325], ["H", 0.3333, 0.5, 0.325], ["H", 0.5, 0.8333, 0.325], ["H", 0.6667, 0.6667, 0.325], ["H", 0.6667, 0.1667, 0.325], ["H", 0.8333, 0.5, 0.325], ["H", 0.0, 0.8333, 0.325], ["H", 1.0, 0.3333, 0.325], ["Ga", 0.9966, 0.5004, 0.9965], ["Ga", 0.166, 0.8293, 0.0002], ["Ga", 0.985, 0.9829, 0.0024], ["Ga", 0.1614, 0.329, 0.9947], ["Ga", 0.3412, 0.6694, 0.9974], ["Ga", 0.3251, 0.1616, 0.998], ["Ga", 0.4923, 0.494, 0.0083], ["Ga", 0.6841, 0.8341, 0.0038], ["Ga", 0.5075, 0.0107, 0.9973], ["Ga", 0.6646, 0.3473, 0.997], ["Ga", 0.8339, 0.6816, 0.0029], ["Ga", 0.8348, 0.1644, 0.9981], ["N", 0.1703, 0.6628, 0.0117], ["N", 0.3361, 0.9999, 0.012], ["N", 0.1561, 0.1599, 0.011], ["N", 0.3261, 0.4953, 0.0125], ["N", 0.5119, 0.8399, 0.011], ["N", 0.4933, 0.3276, 0.0135], ["N", 0.6592, 0.659, 0.0158], ["N", 0.8351, 0.0055, 0.0158], ["N", 0.6724, 0.1796, 0.0109], ["N", 0.8338, 0.5099, 0.0118], ["N", 0.0049, 0.833, 0.0161], ["N", 0.9997, 0.3343, 0.011], ["Ga", 0.1663, 0.6653, 0.0514], ["Ga", 0.334, 0.0, 0.0517], ["Ga", 0.1653, 0.1667, 0.0514], ["Ga", 0.3287, 0.4992, 0.0527], ["Ga", 0.5008, 0.8349, 0.0516], ["Ga", 0.4996, 0.3297, 0.0532], ["Ga", 0.6669, 0.6667, 0.0551], ["Ga", 0.8343, 0.0024, 0.0542], ["Ga", 0.6679, 0.1685, 0.051], ["Ga", 0.8341, 0.5006, 0.0517], ["Ga", 0.0019, 0.834, 0.0543], ["Ga", 0.0002, 0.3336, 0.0508], ["N", 0.0, 0.5, 0.0657], ["N", 0.1667, 0.8333, 0.0657], ["N", 0.0, 0.0, 0.0657], ["N", 0.1667, 0.3333, 0.0657], ["N", 0.3333, 0.6667, 0.0657], ["N", 0.3333, 0.1667, 0.0657], ["N", 0.5, 0.5, 0.0657], ["N", 0.6667, 0.8333, 0.0657], ["N", 0.5, 0.0, 0.0657], ["N", 0.6667, 0.3333, 0.0657], ["N", 0.8333, 0.6667, 0.0657], ["N", 0.8333, 0.1667, 0.0657], ["Ga", 0.0, 0.5, 0.1055], ["Ga", 0.1667, 0.8333, 0.1055], ["Ga", 0.0, 0.0, 0.1055], ["Ga", 0.1667, 0.3333, 0.1055], ["Ga", 0.3333, 0.6667, 0.1055], ["Ga", 0.3333, 0.1667, 0.1055], ["Ga", 0.5, 0.5, 0.1055], ["Ga", 0.6667, 0.8333, 0.1055], ["Ga", 0.5, 0.0, 0.1055], ["Ga", 0.6667, 0.3333, 0.1055], ["Ga", 0.8333, 0.6667, 0.1055], ["Ga", 0.8333, 0.1667, 0.1055], ["N", 0.1667, 0.6667, 0.1185], ["N", 0.3333, 1.0, 0.1185], ["N", 0.1667, 0.1667, 0.1185], ["N", 0.3333, 0.5, 0.1185], ["N", 0.5, 0.8333, 0.1185], ["N", 0.5, 0.3333, 0.1185], ["N", 0.6667, 0.6667, 0.1185], ["N", 0.8333, 1.0, 0.1185], ["N", 0.6667, 0.1667, 0.1185], ["N", 0.8333, 0.5, 0.1185], ["N", 0.0, 0.8333, 0.1185], ["N", 1.0, 0.3333, 0.1185], ["Ga", 0.1667, 0.6667, 0.1582], ["Ga", 0.3333, 1.0, 0.1582], ["Ga", 0.1667, 0.1667, 0.1582], ["Ga", 0.3333, 0.5, 0.1582], ["Ga", 0.5, 0.8333, 0.1582], ["Ga", 0.5, 0.3333, 0.1582], ["Ga", 0.6667, 0.6667, 0.1582], ["Ga", 0.8333, 1.0, 0.1582], ["Ga", 0.6667, 0.1667, 0.1582], ["Ga", 0.8333, 0.5, 0.1582], ["Ga", 0.0, 0.8333, 0.1582], ["Ga", 1.0, 0.3333, 0.1582], ["N", 0.0, 0.5, 0.1712], ["N", 0.1667, 0.8333, 0.1712], ["N", 0.0, 0.0, 0.1712], ["N", 0.1667, 0.3333, 0.1712], ["N", 0.3333, 0.6667, 0.1712], ["N", 0.3333, 0.1667, 0.1712], ["N", 0.5, 0.5, 0.1712], ["N", 0.6667, 0.8333, 0.1712], ["N", 0.5, 0.0, 0.1712], ["N", 0.6667, 0.3333, 0.1712], ["N", 0.8333, 0.6667, 0.1712], ["N", 0.8333, 0.1667, 0.1712], ["Ga", 0.0, 0.5, 0.2109], ["Ga", 0.1667, 0.8333, 0.2109], ["Ga", 0.0, 0.0, 0.2109], ["Ga", 0.1667, 0.3333, 0.2109], ["Ga", 0.3333, 0.6667, 0.2109], ["Ga", 0.3333, 0.1667, 0.2109], ["Ga", 0.5, 0.5, 0.2109], ["Ga", 0.6667, 0.8333, 0.2109], ["Ga", 0.5, 0.0, 0.2109], ["Ga", 0.6667, 0.3333, 0.2109], ["Ga", 0.8333, 0.6667, 0.2109], ["Ga", 0.8333, 0.1667, 0.2109], ["N", 0.1667, 0.6667, 0.2239], ["N", 0.3333, 1.0, 0.2239], ["N", 0.1667, 0.1667, 0.2239], ["N", 0.3333, 0.5, 0.2239], ["N", 0.5, 0.8333, 0.2239], ["N", 0.5, 0.3333, 0.2239], ["N", 0.6667, 0.6667, 0.2239], ["N", 0.8333, 1.0, 0.2239], ["N", 0.6667, 0.1667, 0.2239], ["N", 0.8333, 0.5, 0.2239], ["N", 0.0, 0.8333, 0.2239], ["N", 1.0, 0.3333, 0.2239], ["H", 0.3333, 1.0, 0.2446], ["H", 0.1667, 0.1667, 0.2446], ["H", 0.3333, 0.5, 0.2446], ["H", 0.5, 0.8333, 0.2446], ["H", 0.6667, 0.6667, 0.2446], ["H", 0.6667, 0.1667, 0.2446], ["H", 0.8333, 0.5, 0.2446], ["H", 0.0, 0.8333, 0.2446], ["H", 1.0, 0.3333, 0.2446], ["O", 0.1272, 0.8196, 0.9649], ["Sr", 0.9266, 0.9421, 0.6241], ["O", 0.4853, 0.2335, 0.8409], ["O", 0.5053, 0.997, 0.8464], ["O", 0.2323, 0.3675, 0.693], ["O", 0.9191, 0.455, 0.8532], ["O", 0.9342, 0.3066, 0.9019], ["Sr", 0.2871, 0.1753, 0.7044], ["Nb", 0.0211, 0.2515, 0.8099], ["O", 0.5305, 0.4989, 0.6095], ["Sr", 0.9341, 0.4187, 0.7524], ["Sr", 0.3597, 0.7333, 0.8642], ["Sr", 0.2991, 0.2963, 0.8535], ["O", 0.3205, 0.1758, 0.9618], ["O", 0.6328, 0.1985, 0.8896], ["O", 0.0056, 0.1983, 0.8604], ["O", 0.4961, 0.7437, 0.6841], ["O", 0.7027, 0.4397, 0.7668], ["O", 0.1653, 0.7396, 0.8439], ["O", 0.1682, 0.2812, 0.6079], ["O", 0.0154, 0.2889, 0.7741], ["Nb", 0.5268, 0.0699, 0.7455], ["O", 0.3739, 0.0283, 0.7233], ["Sr", 0.6123, 0.9359, 0.8055], ["O", 0.2114, 0.4848, 0.883], ["O", 0.7763, 0.921, 0.9074], ["O", 0.7698, 0.5731, 0.8268], ["Sr", 0.7471, 0.0749, 0.8707], ["Sr", 0.3794, 0.2809, 0.628], ["O", 0.6212, 0.6216, 0.7432], ["Sr", 0.7496, 0.5093, 0.6287], ["O", 0.4097, 0.2383, 0.8941], ["Sr", 0.5961, 0.87, 0.9456], ["O", 0.1691, 0.3329, 0.9576], ["O", 0.4752, 0.6989, 0.8227], ["O", 0.8311, 0.1617, 0.608], ["O", 0.9467, 0.7439, 0.8638], ["Sr", 0.3092, 0.9864, 0.9388], ["Sr", 0.6991, 0.95, 0.6968], ["Nb", 0.6756, 0.1521, 0.6269], ["Nb", 0.1238, 0.8427, 0.8831], ["O", 0.296, 0.6688, 0.6085], ["O", 0.5165, 0.9971, 0.6073], ["O", 0.877, 0.8969, 0.6748], ["O", 0.9038, 0.7287, 0.6068], ["O", 0.0327, 0.8147, 0.8079], ["O", 0.9575, 0.5413, 0.7963], ["Sr", 0.7014, 0.3214, 0.8119], ["Sr", 0.2921, 0.9856, 0.8155], ["O", 0.9591, 0.7972, 0.7257], ["O", 0.803, 0.5928, 0.6797], ["Sr", 0.9577, 0.9447, 0.8387], ["O", 0.8284, 0.1137, 0.9622], ["O", 0.6258, 0.0417, 0.6584], ["O", 0.2147, 0.0176, 0.8581], ["Sr", 0.4512, 0.3783, 0.9371], ["Sr", 0.7569, 0.2653, 0.9396], ["Nb", 0.1229, 0.4532, 0.6967], ["Sr", 0.6975, 0.33, 0.6896], ["O", 0.1505, 0.5675, 0.6668], ["O", 0.5073, 0.0753, 0.7834], ["O", 0.7104, 0.6189, 0.91], ["O", 0.8269, 0.8254, 0.9767], ["Sr", 0.7129, 0.4658, 0.874], ["O", 0.744, 0.7965, 0.8031], ["O", 0.4746, 0.3161, 0.6741], ["Sr", 0.1318, 0.7294, 0.6281], ["O", 0.974, 0.5117, 0.6074], ["O", 0.5226, 0.0261, 0.9602], ["O", 0.7104, 0.8331, 0.855], ["O", 0.7032, 0.8506, 0.6076], ["O", 0.165, 0.573, 0.7259], ["Sr", 0.8649, 0.7182, 0.7719], ["O", 0.0743, 0.9244, 0.9104], ["O", 0.6107, 0.2735, 0.6074], ["O", 0.6514, 0.3914, 0.9615], ["Nb", 0.5483, 0.4615, 0.763], ["O", 0.9367, 0.3283, 0.7011], ["Sr", 0.3201, 0.7954, 0.7028], ["Nb", 0.4554, 0.1165, 0.8729], ["O", 0.822, 0.1545, 0.8184], ["O", 0.1179, 0.154, 0.8123], ["Nb", 0.9818, 0.6462, 0.8278], ["O", 0.1082, 0.6925, 0.9038], ["Nb", 0.0335, 0.3806, 0.8694], ["Sr", 0.0389, 0.3745, 0.6309], ["O", 0.5483, 0.9199, 0.7376], ["O", 0.1971, 0.9997, 0.5962], ["Nb", 0.6683, 0.742, 0.891], ["O", 0.3418, 0.935, 0.8911], ["O", 0.5023, 0.7192, 0.9032], ["O", 0.127, 0.4155, 0.8292], ["O", 0.5634, 0.5665, 0.8616], ["Nb", 0.937, 0.7768, 0.6891], ["Sr", 0.496, 0.5333, 0.6972], ["Sr", 0.0052, 0.1103, 0.9334], ["O", 0.4202, 0.3301, 0.7397], ["Nb", 0.6101, 0.6495, 0.8255], ["O", 0.3796, 0.6726, 0.9616], ["Sr", 0.1743, 0.5343, 0.9337], ["Sr", 0.93, 0.681, 0.9391], ["O", 0.7869, 0.3182, 0.6472], ["Sr", 0.5041, 0.7823, 0.6341], ["O", 0.1108, 0.8322, 0.6734], ["O", 0.5087, 0.4873, 0.7997], ["O", 0.9667, 0.4869, 0.9598], ["O", 0.6881, 0.2205, 0.733]]}, "definitions": "The barrier for holes is the channel's valence edge less the insulator's, and that for electrons is the insulator's conduction edge less the channel's. By our own rule, the glass's valence edge passes over one filled level for every 20 anions, which in oxides usually puts it 0.2 to 0.7 eV under the highest, and with nitrogen can put it further. Its conduction edge passes over up to as many empty levels that are spread over fewer than ten atoms.", "run_times": ["r²SCAN and HSE06 on the channel's crystal (4 atoms): 11 s on 16 vCPUs (Intel Xeon).", "melt, quench and vibrations of the glass with PET-MAD, 6 runs (98 atoms): 1,514 to 1,613 s each on 4 vCPUs (AMD EPYC).", "r²SCAN relaxation of the glass in the DFT code, 6 runs (98 atoms): 319 to 792 s each on 16 vCPUs (AMD EPYC, Intel Xeon).", "levels of the glass in the DFT code, once with HSE06 and twice with dielectric-dependent PBE0, 6 runs (98 atoms): 214 to 408 s each on 16 vCPUs (AMD EPYC, Intel Xeon).", "melt and quench of the insulator on the channel with PET-MAD, 10 runs (275 atoms): 830 to 1,552 s each on 16 vCPUs (AMD EPYC, Intel Xeon).", "r²SCAN relaxation of the stack in the DFT code, 10 runs (365 atoms): 424 to 785 s each on 16 vCPUs (AMD EPYC, Intel Xeon)."]}